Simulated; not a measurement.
{"formula": "Sr3Zn2In9", "space_group": "Immm", "property": "relaxed structure and formation energy", "method": {"name": "r²SCAN", "program": "dft", "known_error": "On alloys and other crystals with few anions or none in our tests, it missed measured formation enthalpies by 0.05 eV per atom and volumes by 1.5% on average. Its competing phases and elements may have used any of our builds. Put on one zero, their energies agreed within 0.13 meV per atom in nine of ten, but about one magnetic run in fifty ended in another state."}, "notes": ["A learned potential took the relaxation's first steps, and DFT finished it. No distortion of lower symmetry was looked for, except any that an order of spins or orbitals brings, so the crystal may be unstable against one.", "The hull is built from a list of measured and predicted phases of these elements, in the same method. Most of those were relaxed by a learned potential and then loosely by DFT, which in a few left the potential's cell as it was.", "The states at the Fermi level are averaged over about 0.1 eV.", "A label such as Sr1 counts that element's sites, in the structure's order.", "The formation energy is relative to fcc Sr (ferromagnetic in r²SCAN, unlike the real metal; the moments lower that metal by about 8 meV per Sr atom), hcp Zn and tetragonal In.", "Our list of phases has no other structure of this formula, so none was compared."], "structure": {"cell": {"a": 4.876, "b": 10.948, "c": 13.921}, "sites": [["Sr", "2a", 0, 0, 0], ["Sr", "4i", 0, 0, 0.3089], ["Zn", "4h", 0, 0.1908, 0.5], ["In", "2d", 0.5, 0, 0.5], ["In", "8l", 0, 0.2824, 0.1426], ["In", "8l", 0, 0.3664, 0.3502]], "relaxed_in": "r²SCAN", "before_relaxation": {"source": "a calculated one from the Alexandria database", "space_group": "Immm", "cell": {"a": 4.883, "b": 11.269, "c": 13.892}, "sites": [["Sr", "2a", 0, 0, 0], ["Sr", "4i", 0, 0, 0.3097], ["Zn", "4h", 0, 0.1853, 0.5], ["In", "2d", 0.5, 0, 0.5], ["In", "8l", 0, 0.2809, 0.1408], ["In", "8l", 0, 0.368, 0.3501]]}}, "values": {"formation_energy_eV_per_atom": -0.387, "energy_above_hull_meV_per_atom": 53, "cohesive_energy_eV_per_atom": 2.52, "band_gap_eV": 0.0, "states_at_fermi_level_per_eV_per_atom": 0.37, "unenhanced_sommerfeld_coefficient_mJ_per_K2_per_mol_of_atoms": 0.87, "density_g_per_cm3": 6.38, "volume_Å3_per_atom": 26.54, "magnetic_order": "none", "dimensions_of_bonding": 3, "is_polar": false, "nearest_neighbours_Å": {"Zn–In": 2.84, "In–In": 2.93, "Sr–Zn": 3.38, "Sr–In": 3.47}, "neighbours": {"Sr1": "12 In (8 at 3.53 and 4 at 3.67 Å), 4 Zn at 4.17 Å and 2 Sr at 4.30 Å", "Sr2": "2 Zn at 3.38 Å, 14 In at 3.47 to 4.05 Å and 1 Sr at 4.30 Å", "Zn": "8 In (2 at 2.84, 4 at 3.16 and 2 at 3.21 Å) and 2 Sr at 3.38 Å", "In1": "4 In at 3.10 Å, 4 Zn at 3.21 Å and 4 Sr at 3.61 Å [cuboctahedron]", "In2": "4 In (2 at 2.93, 1 at 3.03 and 1 at 3.10 Å), 2 Zn at 3.16 Å and 4 Sr (2 at 3.47, 1 at 3.67 and 1 at 3.86 Å)", "In3": "1 Zn at 2.84 Å, 4 In (3 at 2.93 and 1 at 3.03 Å) and 4 Sr (2 at 3.53 and 2 at 3.60 Å)"}, "lowest_mixture_of_other_formulas": [{"formula": "SrZnIn3", "space_group": "I4mm", "share_of_atoms": 0.714, "formation_energy_eV_per_atom": -0.421, "structure_is_from": "the Materials Project"}, {"formula": "SrIn4", "space_group": "I4/mmm", "share_of_atoms": 0.179, "formation_energy_eV_per_atom": -0.407, "structure_is_from": "the Materials Project"}, {"formula": "SrIn2", "space_group": "P6_3/mmc", "share_of_atoms": 0.107, "formation_energy_eV_per_atom": -0.621, "structure_is_from": "the Materials Project"}], "energy_above_that_mixture_meV_per_atom": 53}, "notes_on_the_results": {"notes": ["No moments survive from a start with parallel spins."]}, "run_times": {"relaxation_and_ground_state": ["The learned potential PET-MAD, first guess at the structure, which DFT may not use (14 atoms): 18 s on 4 vCPUs (AMD EPYC).", "r²SCAN single point, 2 runs (14 atoms): 15 s (96 k-points, light settings) and 22 s (45 k-points, spin-polarised) on 4 vCPUs (AMD EPYC).", "r²SCAN single point, 2 runs (14 atoms): 12 s (96 k-points, spin-polarised, light settings) and 16 s (288 k-points) on 16 vCPUs (AMD EPYC).", "r²SCAN relaxation, 2 runs (14 atoms, 5 steps): 17 s (135 k-points) and 28 s (288 k-points) on 16 vCPUs (AMD EPYC).", "r²SCAN single point with band energies (14 atoms, 135 k-points, bands at 114 k-points): 22 s on 16 vCPUs (AMD EPYC).", "Together these used 29 vCPU-minutes."]}}